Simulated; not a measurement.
{"step": "SiCl3OC(CH3)(CHC(CH3)(O))* → acac* + SiCl3*", "abbreviations": {"acac": "acetylacetonate, C5H7O2"}, "face": "PtSi(011)", "about": "Part of a network of reactions for the thermal atomic layer deposition of PtSi on itself. The slab was cut from the crystal at rev-vdW-DF2's lattice (a = 5.657, b = 3.626, c = 5.967 Å), and is 8.2 Å thick, with its lowest 50% of atoms held and Si outermost. In rev-vdW-DF2 it had the lowest surface energy of 37 endings of 9 low-index faces that aren't polar, each in its smallest cell, at chemical potentials midway between those of the film's equilibria with its two neighbouring solids. In rev-vdW-DF2's tests of this slab with Cl, CO and an adatom, a finer k-mesh than the energies' moved an energy of adsorption by up to 0.02 eV (1.4%), and more held layers by 0.11 eV (9.7%), where the percentages are of those energies' mean size.", "method": "Plane-wave PAW DFT in our DFT code. rev-vdW-DF2 made the structures and vibrations, from starts that learned potentials proposed, and r²SCAN+rVV10, optB88-vdW and RPBE are single points on those structures. optB88-vdW is close kin to rev-vdW-DF2, so their agreement shows little, and RPBE has no dispersion, so it binds large fragments too weakly. A star marks what is adsorbed. Each fragment is alone in its cell on a clean face, where a film that grows is crowded and rough. Energies are electronic, with no zero-point energy unless they say so. The slab is Pt48Si48, with its lowest 48 atoms held, in a cell of 1.58 nm² by 27.5 Å, with a dipole correction. Its k-mesh is 2×2 shifted for structures and 2×2 shifted for energies, which are extrapolated from a Gaussian smearing of 0.2 eV. Each energy had a search for lower electronic states. rev-vdW-DF2's also tested for a magnet, and the other methods have spin only where it found one. Wavenumbers are with the slab held still, so by the reduced mass the stretch of a bond to one of its atoms is too low, by up to about half where that atom is much the lighter. Reactants and products are each at their lowest found, and apart, from runs that aren't among those timed here. For a metal complex that any cycle doses, a whole silane, H2, O2, O3 and N2O, that is only among the forms in which it lands from the gas. Free molecules and solids were relaxed in rev-vdW-DF2 too, in cells and meshes of their own, and each method has one cutoff for them and the slab. Atoms count as bonded within 1.22 times the sum of their covalent radii plus 0.1 Å, and hollows of different stacking aren't told apart.", "search": "The learned potential PET-MAD began 36 scans and 80 guesses with the bonds half made, and refined the lowest. Another learned potential climbed from 32 copies of the lowest tops. DFT tried 2 of the lowest paths, and a lower one may exist. Moves between sites and conformers are taken to be faster than the step. One calculator jumped between all these structures, which is the likely cause of any warning on its trajectory's energy.", "known_errors": ["Against 15 barriers of small molecules on Ru, Rh, Ir and NiAl, derived from measurements (three are those of functionals that match molecular beams, one of them RPBE), the mean absolute error was 0.41 eV (46% of the mean size) in rev-vdW-DF2, 0.50 (55%) in r²SCAN+rVV10, 0.35 (39%) in optB88-vdW and 0.16 (18%) in RPBE. On average rev-vdW-DF2 put the 7 from the gas 0.56 eV (77%) too low, the 5 splittings on the surface 0.29 eV (31%) too low and the 3 recombinations 0.28 eV (22%) too high. In rev-vdW-DF2, 29 differences between them of over 0.2 eV (0.87 on average) were 58% off, and 86% had the right sign. So rev-vdW-DF2 missed our pass mark (0.2 eV and 25%, with differences under 50% off and 85% right in sign). RPBE met it. Trends between faces are barely tested. No measured case had a halogen, a precursor or a large ligand, or was on Mo or a silicide.", "A random 162 steps were searched again on PET-MAD alone, about three times as hard and from another seed. In rev-vdW-DF2 its top was over 0.1 eV lower (about 14% of a typical barrier) in 24, and that much higher in 11. Only 10 of the lower ones were converged saddles that lead to the products, and those were at most 0.5 eV lower.", "As a test of the program alone, VASP made r²SCAN+rVV10 single points on the same structures for 1099 steps of smaller fragments without spin. Its barriers differed from our DFT code's by a mean 0.004 eV (0.6% of their mean size), and by at most 0.03."], "outcome": "On the lowest proposed path DFT couldn't converge this step's saddle, so the barrier is only an estimate, which may be too high or too low. The top is no stationary point: DFT relaxed it with its reacting coordinates held where PET-MAD's path was highest, and with springs on any other bond within the adsorbate that was about to part. ", "reaction_energy_eV": {"rev-vdW-DF2": -0.1, "r²SCAN+rVV10": -0.14, "optB88-vdW": -0.05, "RPBE": -0.28, "range": "0.23 eV, 161% of their mean size (0.09 eV without RPBE)", "signs": "agree"}, "in_rev-vdW-DF2": {"apart": {"SiCl3OC(CH3)(CHC(CH3)(O))*": "O to 1 Si; C to 1 Si", "acac*": "O to 1 Si (×2)", "SiCl3*": "Si to 1 Si"}, "at_the_top": {"bonds_to_the_slab_Å": {"O6–Si(s)": [1.67], "C9–Si(s)": [1.92], "O14–Si(s)": [1.8], "Si15–Si(s)": [2.46]}, "own_bonds_Å": {"C1–C5": 1.49, "C5–O6": 1.39, "C5–C7": 1.35, "C7–C9": 1.48, "C9–C10": 1.5, "C9–O14": 1.49, "O14–Si15": 2.1, "Si15–Cl16": 2.13, "Si15–Cl17": 2.09, "Si15–Cl18": 2.11}, "bader_charge_e": -1.91, "bader_charges_e": {"C1": 0.04, "C5": 0.47, "O6": -1.35, "C7": -0.02, "C9": -0.11, "C10": 0.04, "O14": -1.25, "Si15": 2.23, "Cl16": -0.72, "Cl17": -0.74, "Cl18": -0.71}, "work_function_eV": {"clean": 5.07, "with_it": 5.33}, "largest_move_of_a_slab_atom_Å": 0.2, "wavenumbers_cm-1": "112i 8 35 58 61 86 96 118 121 130 146 161 188 192 205 230 251 263 307 349 385 396 445 474 500 511 530 563 618 729 784 887 940 1003 1016 1019 1086 1146 1212 1285 1350 1362 1409 1413 1422 1433 1620 2910 2932 2979 3001 3009 3036 3065"}}, "notes": ["SiCl3OC(CH3)(CHC(CH3)(O))* is taken as it lands from the gas, with no full bond from its Si to the slab. A form with one may be much lower, and may be the one in which it lands on another face."], "run_times": ["a search for a fragment's poses with the learned potential PET-MAD (114 atoms): 1,361 s on 16 vCPUs (Intel Xeon).", "a search for a step's saddles with the learned potential PET-MAD (114 atoms): 8,065 s on 16 vCPUs (Intel Xeon).", "rev-vdW-DF2 search for a saddle and its ends in our DFT code, with the learned potential PET-MAD choosing the steps, 2 runs (114 atoms): 861 to 5,697 s each on 16 vCPUs (AMD EPYC).", "rev-vdW-DF2 relaxation of a slab in our DFT code (96 atoms): 43 s on 16 vCPUs (AMD EPYC).", "rev-vdW-DF2 single point on a slab in our DFT code, with a search for lower electronic states, 3 runs (96 to 114 atoms): 36 to 480 s each on 16 vCPUs (AMD EPYC, Intel Xeon).", "r²SCAN+rVV10 single point on a slab in our DFT code, with a search for lower electronic states, 2 runs (96 to 114 atoms): 139 to 478 s each on 16 vCPUs (AMD EPYC, Intel Xeon).", "optB88-vdW single point on a slab in our DFT code, with a search for lower electronic states, 2 runs (96 to 114 atoms): 39 to 53 s each on 16 vCPUs (AMD EPYC).", "RPBE single point on a slab in our DFT code, with a search for lower electronic states, 2 runs (96 to 114 atoms): 25 to 51 s each on 16 vCPUs (AMD EPYC, Intel Xeon).", "searches for saddles and their ends with a learned potential, and not DFT (114 atoms): 32 s on one shared H100.", "rev-vdW-DF2 force constants of an adsorbate by finite differences in our DFT code, 3 runs (114 atoms): 849 to 1,191 s each on 16 vCPUs (AMD EPYC, Intel Xeon)."]}